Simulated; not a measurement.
{"formula": "Ba5Sb5As2", "space_group": "C2/m", "property": "vacancy", "of": {"defect": "Ba vacancy", "charge": 0}, "method": {"name": "r²SCAN+rVV10 supercell, relaxed in a fixed cell", "program": "dft", "known_error": "In 25 pure metals the vacancy's energy was 0.3 eV from the measured one on average and up to 1.1 eV off; no alloy or metallic compound was checked, and of magnetic compounds only two oxides, whose O vacancies were 0.3 and 0.9 eV too high."}, "notes": ["An element's sites are numbered in the order in which the structure lists them.", "The values leave out spin–orbit coupling."], "structure": {"cell": {"a": 17.149, "b": 4.798, "c": 12.806, "beta": 126.58}, "sites": [["Ba", "2a", 0, 0, 0], ["Ba", "4i", 0.308, 0, 0.4182], ["Ba", "4i", 0.3769, 0, 0.1861], ["Sb", "2c", 0, 0, 0.5], ["Sb", "4i", 0.0573, 0, 0.3142], ["Sb", "4i", 0.3005, 0, 0.8664], ["As", "4i", 0.3732, 0, 0.7275]], "relaxed_in": "r²SCAN+rVV10", "starting_structure": "a calculated one from the Alexandria database"}, "values": {"formation_energy_with_its_atom_put_in_its_element_eV": null, "element_as": null, "change_of_net_moment_muB": null}, "ground_state": {"method": "r²SCAN+rVV10", "program": "dft", "energy_above_hull_meV_per_atom": 113, "magnetic_order": "none"}, "notes_on_the_results": {"notes": ["Its energy isn't settled. Of the 31 atoms over 5.6 Å away, it moves 3 by more than the 0.5 Å that is allowed. The largest such move is Sb's 1.07 Å, so the supercell may be too small for it, or the crystal unstable. In a supercell of 48 atoms that repeats every 9.6 Å, the calculation gave 2.09 eV for the vacancy on Ba3, against bcc Ba (space group Im-3m). The vacancy is set against the supercell relaxed without it, which lies 0.03 eV above the undistorted crystal. A lone vacancy's energy in this crystal may be very different, so nothing here counts as a value. A learned potential (PET-OMat) gave DFT its first guess."]}, "run_times": {"this_property": ["The learned potential PET-OMat, relaxations of a supercell with a vacancy (47 atoms, 3 defect positions): 35 s on 16 vCPUs (Intel Xeon).", "r²SCAN+rVV10 relaxation in a fixed cell, 7 runs (12 k-points): from 65 s (47 atoms, 9 steps) to 6.4 min (47 atoms, 19 steps) on 16 vCPUs, summing to 20 min.", "r²SCAN+rVV10 single point, 5 runs: from 27 s (47 atoms, 12 k-points) to 5.2 min (47 atoms, 90 k-points) on 16 vCPUs, summing to 12 min.", "r²SCAN+rVV10 single point (12 atoms, 48 k-points): 16 s on 4 vCPUs (Intel Xeon).", "Together these used 8.5 vCPU-hours.", "Its runs, timed or not, include those on the perfect crystal, but not any shared ones behind its element's energy."]}}